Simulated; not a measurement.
{"formula": "Bi2NiTiO6", "space_group": "R3", "property": "band gap and magnetic moments under pressure", "method": {"name": "r²SCAN+U (U = 2.4 eV on Ni and 1.4 eV on Ti), from cells of slightly less and more volume with the shape and atoms relaxed, at 0 K", "program": "dft", "known_error": "In our tests of r²SCAN on nine mostly stiff crystals without moments, the gap's dE/d ln V was on average 1.0 eV from the measured one and its dE/dP 7 meV per GPa, though a soft crystal's error per GPa can be many times that, and those tests say nothing of a magnet's slopes."}, "notes": ["The slopes leave out spin–orbit coupling, which can change them.", "The remaining notes are on the crystal's structure and ground state.", "In our tests on oxides of divalent Mn or Ni, the gap in r²SCAN with a U was mostly too narrow, by up to 1.8 eV.", "With spin–orbit coupling a gap in r²SCAN+U is usually too narrow, so it needn't be nearer the real one than the gap without.", "r²SCAN+U can choose the wrong magnetic order, or give one to a crystal that really has none."], "structure": {"cell": {"a": 5.577, "c": 13.894}, "sites": [["Bi", "3a", 0, 0, 0], ["Bi", "3a", 0, 0, 0.4938], ["Ni", "3a", 0, 0, 0.716], ["Ti", "3a", 0, 0, 0.2193], ["O", "9b", 0.1025, 0.3621, 0.7847], ["O", "9b", 0.1065, 0.768, 0.2828]], "relaxed_in": "r²SCAN+U (U = 2.4 eV on Ni and 1.4 eV on Ti)", "starting_structure": "a calculated one from the Alexandria database"}, "values": {"gap_slope_with_pressure_meV_per_GPa": -29.4, "gap_slope_with_log_volume_eV": 3.11, "least_direct_gap_slope_with_log_volume_eV": 4.32, "log_moment_slope_with_log_volume": 0.01, "hydrostatic_bulk_modulus_GPa": 106}, "ground_state": {"method": "r²SCAN+U", "program": "dft", "energy_above_hull_meV_per_atom": 27, "band_gap_eV": 2.97, "band_gap_with_spin_orbit_eV": 2.68, "magnetic_order": "antiferromagnetic"}, "notes_on_the_results": {"notes": ["With 2% less and more volume (steps of 0.02 in ln V), and the shape and atoms relaxed, in the same magnetic order, the pressure changes by +2.27 and −1.97 GPa, which is a bulk modulus of 106 GPa. Each 1% of volume changes a by 0.21% and c by 0.57%.", "The r²SCAN+U gap changes by −64 meV when squeezed and by +60 meV when stretched, so dE/d ln V is 3.11 eV and dE/dP is −29.4 meV per GPa.", "The least direct gap changes by −87 meV when squeezed and by +86 meV when stretched, so its dE/d ln V is 4.32 eV and its dE/dP is −40.8 meV per GPa.", "The integral of the spin density's size, which is 0.20 μB per atom, changes by −0.03% when squeezed and by +0.03% when stretched, so d ln m/d ln V is 0.01."]}, "run_times": {"this_property": ["r²SCAN+U relaxation in a fixed cell, 5 runs (20 atoms, 196 k-points, spin-polarised): from 42 s (4 steps) to 80 s (7 steps) on 16 vCPUs (AMD EPYC), summing to 4.7 min.", "r²SCAN+U single point with band energies, 3 runs (20 atoms, 196 k-points, spin-polarised): from 23 s (bands at 37 k-points) to 27 s (bands at 43 k-points) on 16 vCPUs (AMD EPYC), summing to 77 s.", "Together these used 95 vCPU-minutes."]}}